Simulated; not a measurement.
{"title": "S in place of C, by its depth in H-covered 4H-SiC(000-1)", "sort": "surface segregation", "process": "epitaxy on 4H-SiC from the vapour, or its doping, pretreatment or contamination", "equation": "S (deep) + C (shallow) → S (shallow) + C (deep)", "surface": "H-covered 4H-SiC(000-1): the face that ends in C. Each dangling bond bears H.", "series": [{"series": "surface segregation, as the dopant changes (its sublattice: C sites; crystal: 4H-SiC; face: (000-1); cover: H)", "what_changes": "the dopant", "here": "S"}, {"series": "surface segregation, as the face changes (dopant: S; its sublattice: C sites; crystal: 4H-SiC; cover: H)", "what_changes": "the face", "here": "(000-1)"}], "method": {"slab": "The slab has 10 atomic layers, and was built at the bulk's r²SCAN+rVV10 lattice constants. Its lowest two layers are held, as is the underside's ending of H. The top's reconstruction and cover were chosen, and weren't tested against others. The dopant was relaxed from the lattice's sites, and from those with four neighbours in the lattice also with one bond stretched. No other form, such as an interstitial, was searched for. For this record DFT relaxed all but the 36 held atoms of the slab's 144 (Si₆₀C₅₉H₂₄S), in a periodic cell of 10.65 by 10.65 Å at 120° (0.98 nm²) that is 25 Å high. Any DFT that went into making the slab beforehand, as for its lattice constants, was done in our DFT code, another plane-wave PAW code.", "dft": "Plane-wave PAW DFT in VASP 6.6.1, with a cutoff of 500 eV, a 2×2 mesh of k-points shifted from Γ by 0.5 and 0.5 of a step, Gaussian smearing of 0.02 eV and a dipole correction. Each gas is one molecule in a box, at the same cutoff. The PAW datasets are VASP's C_GW_new, H_GW, S_h and Si, whose projectors are applied in real space on slabs. Structures were converged on r²SCAN+rVV10's own forces, to 0.03 eV/Å unless a doubt says otherwise, by our optimiser, in which a learned potential only chooses the next point. Each energy is then a single point from a fresh start, with its total moment held at a whole number. Where a closed shell on a slab had orbitals that polarise easily, or a narrow gap, a start with opposed moments was tried too, and a triplet if that won, if the gap was narrow or, in r²SCAN+rVV10, if one atom had filled and empty levels close together. A molecule with a small gap was tried at other total moments. Other methods began from r²SCAN+rVV10's moments, and on a slab kept an open shell's total. The lowest state is given, and that search can miss a lower one. The values in HSE06-D3(BJ), rev-vdW-DF2 and RPBE are such single points on r²SCAN+rVV10's structures, and not those methods' own minima or saddles. RPBE has no dispersion term, so can put a state that dispersion binds, as it does a large adsorbed molecule, far too high. Short launches in RPBE start each run, seed its spins, and print the charges of r²SCAN+rVV10's orbitals, which they then hold still. Their energies and forces, of which VASP can warn, aren't used.", "search": "Each slab was relaxed by DFT from the built lattice, with no search for rebuilt forms, so a lower form may exist."}, "known_errors": ["This sort of step missed our check against measurements. Against 6 measured segregation enthalpies on Si(001) and Ge(001), r²SCAN+rVV10 was off by 0.29 eV on average (53% of their mean size), and too low in 4. On the same structures the error was 0.30 eV (53%) in HSE06-D3(BJ), 0.26 eV (47%) in rev-vdW-DF2, 0.28 eV (51%) in RPBE. Of 9 differences over 0.3 eV between those cases, r²SCAN+rVV10 had the right sign in 8, and was off by 0.39 eV (72%) on average. The references are all one laboratory's, from growth that may not have reached equilibrium, and no compound was checked. These checks, and any counts of repeated searches, are from calculations in our DFT code, another code. On our DFT code's structures for 81 cases, VASP's barriers and energies differed from that code's by a mean 0.016 eV in r²SCAN+rVV10 (1.4% of their mean size), by 0.009 eV or less in HSE06-D3(BJ) and RPBE (under 1%), and by 0.031 eV in rev-vdW-DF2 (3%). In the 38 quickest of 64 cases that were repeated whole, r²SCAN+rVV10's values differed by a median 0.013 eV (1%). But three of those searches ended with another path or site, and had values up to fourfold, or 1.5 eV, apart.", "In our DFT code, a finer k-mesh moved barriers and reaction energies by under 0.01 eV on average (under 1%), and by 0.17 eV at most.", "Segregation energies can depend more on the k-mesh than that average, where the dopant gives a carrier. A dopant can also give its carrier to the surface's own states, and its energy then needn't have levelled off by the deep reference's layer. Those tests were in our DFT code.", "Energies are electronic ones, extrapolated to no smearing, with no zero-point, thermal or entropy terms and no spin–orbit coupling. They hold for this slab and coverage, and the slab's size wasn't varied for this case."], "doubts": ["Some of these results are doubtful; see the notes after them."], "values": [{"quantity": "segregation energy to the top atomic layer, with further reactions"}, {"quantity": "segregation energy to the third atomic layer", "definition": "The neutral slab's energy with the S atom there, less that with it in the fifth atomic layer, so it's negative where the shallower site is favoured. There is one S atom to 98 Å² of the face, so neither state is the dilute bulk's. The polytype's hexagonal and cubic sites alternate with depth, so a value may include their difference. In a covered site the S atom starts bonded to that site's H.", "eV": {"r²SCAN+rVV10": -0.25, "HSE06-D3(BJ)": -0.26, "rev-vdW-DF2": -0.17, "RPBE": -0.17}, "agreement": "The slab's 3 methods with dispersion agree on the sign, and span 0.09 eV, or 36% of r²SCAN+rVV10's value. RPBE, without dispersion, has the same sign as r²SCAN+rVV10."}, {"quantity": "segregation energy to the top atomic layer, with that site's H gone to the gas as ½ H₂"}], "notes": ["HSE06-D3(BJ)'s values, and any that build on them, are less sure for the state “S in the top atomic layer, without that site's H”, where r²SCAN+rVV10's gap is under 0.3 eV, since exact exchange on so few k-points can open a false gap.", "HSE06-D3(BJ)'s exact exchange is on VASP's coarser grid (PRECFOCK = Fast). "], "states": {"about": "All of these are r²SCAN+rVV10's, unless a key names another method. An atom's number is its place in the cell, and a bonded neighbour is any atom within about 1.3 times the sum of the covalent radii, which at a saddle can be a mere contact. An atom's moment is that within its Voronoi cell. A slab's gap and edges are those of the whole thin slab at its k-points, surface states and underside included, so they aren't the material's own. Those points omit Γ, so they can overstate even the slab's gap, and serve only to compare states. Where a molecule has no bound empty level, its LUMO is a state of its box. The dipole is the whole cell's, and is positive where its positive end is on top. Bader's charges are left out where their basins were doubtful, and on a slab with covalent bonds between like atoms, where their signs can mislead. Hirshfeld's are on another scale, and are usually several times smaller. ", "each": [{"state": "S in the top atomic layer", "formula": "Si₆₀C₅₉H₂₄S", "forms_relaxed_by_dft": 1, "bonded_neighbours_Å": {"S6": "H143 1.37, Si20 2.34"}, "hirshfeld_charges_e": {"S6": -0.12}, "gap_eV": {"r²SCAN+rVV10": 2.6, "HSE06-D3(BJ)": 3.13}, "band_edges_from_the_vacuum_eV": {"r²SCAN+rVV10": {"highest_filled": -4.46, "lowest_empty": -1.86}, "HSE06-D3(BJ)": {"highest_filled": -4.83, "lowest_empty": -1.69}}, "dipole_e_Å": 0.9, "positions_Å": "S6 3.78 3.47 19.68; Si20 4.44 4.62 17.75; H143 4.21 4.23 20.74"}, {"state": "S in the third atomic layer", "formula": "Si₆₀C₅₉H₂₄S", "forms_relaxed_by_dft": 2, "bonded_neighbours_Å": {"S28": "Si40 2.17, Si37 2.18, Si16 2.19, Si42 2.52"}, "hirshfeld_charges_e": {"S28": 0.07}, "gap_eV": {"r²SCAN+rVV10": 1.04, "HSE06-D3(BJ)": 1.34}, "band_edges_from_the_vacuum_eV": {"r²SCAN+rVV10": {"highest_filled": -1.77, "lowest_empty": -0.73}, "HSE06-D3(BJ)": {"highest_filled": -1.83, "lowest_empty": -0.49}}, "dipole_e_Å": 1.3, "positions_Å": "Si16 4.45 1.52 17.94; S28 4.42 1.58 15.75; Si37 3.44 -0.21 14.98; Si40 6.45 1.53 14.98; Si42 3.24 3.61 14.83"}, {"state": "S in the fifth atomic layer", "formula": "Si₆₀C₅₉H₂₄S", "forms_relaxed_by_dft": 2, "bonded_neighbours_Å": {"S54": "Si42 2.17, Si68 2.17, Si63 2.17, Si66 2.47"}, "hirshfeld_charges_e": {"S54": 0.07}, "gap_eV": {"r²SCAN+rVV10": 0.74, "HSE06-D3(BJ)": 1.01}, "band_edges_from_the_vacuum_eV": {"r²SCAN+rVV10": {"highest_filled": -1.67, "lowest_empty": -0.93}, "HSE06-D3(BJ)": {"highest_filled": -1.7, "lowest_empty": -0.69}}, "dipole_e_Å": 1.14, "positions_Å": "Si42 3.53 3.07 15.33; S54 3.61 3.08 13.17; Si63 2.54 1.33 12.46; Si66 5.95 3.07 12.36; Si68 2.54 4.82 12.46"}, {"state": "S in the top atomic layer, without that site's H", "formula": "Si₆₀C₅₉H₂₃S", "forms_relaxed_by_dft": 1, "bonded_neighbours_Å": {"S6": "Si20 2.21, Si17 2.22, Si16 2.22"}, "hirshfeld_charges_e": {"S6": -0.01}, "moments_muB": {"cell": 1.0}, "gap_eV": {"r²SCAN+rVV10": 0.0, "HSE06-D3(BJ)": 0.0}, "dipole_e_Å": 1.35, "positions_Å": "S6 3.55 3.07 18.61; Si16 4.51 1.39 17.53; Si17 1.61 3.07 17.53; Si20 4.51 4.74 17.53"}, {"state": "H₂ in the gas", "formula": "H₂", "bonded_neighbours_Å": {"H1": "H2 0.74"}, "hirshfeld_charges_e": {"H1": 0.0}, "homo_lumo_gap_eV": {"r²SCAN+rVV10": 10.86, "HSE06-D3(BJ)": 11.46}}]}, "notes_on_the_results": {"doubts": ["The slab is bonded otherwise in the state “S in the third atomic layer” than in “S in the fifth atomic layer” (Si42–Si68 formed), so the energy between them includes that rebuilding.", "In the state “S in the top atomic layer”, S6–Si16 has opened to 2.95 Å and S6–Si17 has opened to 2.94 Å, so the dopant doesn't have all of that site's bonds.", "In the state “S in the top atomic layer, without that site's H” the slab has no gap over its k-points, as where a carrier spreads through it, so its total moment is only the one that was imposed. "]}, "run_times": ["r²SCAN+rVV10 relaxation in VASP, with the learned potential PET-MAD choosing the steps, 6 runs (143 to 144 atoms): 1,479 to 2,030 s each on 32 vCPUs (AMD EPYC, Intel Xeon).", "r²SCAN+rVV10 single point in VASP, after a rough start in RPBE, 6 runs (143 to 144 atoms): 314 to 914 s each on 32 vCPUs (AMD EPYC, Intel Xeon).", "r²SCAN+rVV10 relaxation of a molecule in VASP, with the learned potential PET-MAD choosing the steps (2 atoms): 67 s on 8 vCPUs (AMD EPYC).", "r²SCAN+rVV10 single point of a molecule in VASP, after a rough start in RPBE (2 atoms): 107 s on 8 vCPUs (Intel Xeon).", "rev-vdW-DF2 single point in VASP, after a rough start in RPBE, 3 runs (144 atoms): 559 to 611 s each on 16 vCPUs (AMD EPYC).", "RPBE single point in VASP, after a rough start in RPBE, 3 runs (144 atoms): 388 to 464 s each on 16 vCPUs (AMD EPYC).", "HSE06-D3(BJ) single point in VASP, after a rough start in RPBE, 4 runs (143 to 144 atoms): 2,900 to 5,138 s each on 32 vCPUs (AMD EPYC, Intel Xeon).", "rev-vdW-DF2 single point in VASP, after a rough start in RPBE (143 atoms): 734 s on 32 vCPUs (AMD EPYC).", "RPBE single point in VASP, after a rough start in RPBE (143 atoms): 353 s on 32 vCPUs (AMD EPYC).", "rev-vdW-DF2 single point of a molecule in VASP, after a rough start in RPBE (2 atoms): 34 s on 8 vCPUs (AMD EPYC).", "RPBE single point of a molecule in VASP, after a rough start in RPBE (2 atoms): 19 s on 8 vCPUs (AMD EPYC).", "HSE06-D3(BJ) single point of a molecule in VASP, after a rough start in RPBE (2 atoms): 26 s on 8 vCPUs (AMD EPYC)."]}